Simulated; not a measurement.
{"formula": "La12Ru2Pt5", "space_group": "C2/m", "property": "relaxed structure and formation energy", "method": {"name": "r²SCAN", "program": "our DFT code", "known_error": "On alloys and other crystals with few anions or none in our tests, it missed measured formation enthalpies by 0.05 eV per atom and volumes by 1.5% on average. Its competing phases and elements may have used any of our builds. Put on one zero, their energies agreed within 0.13 meV per atom in nine of ten, but about one magnetic run in fifty ended in another state."}, "notes": ["A learned potential took the relaxation's first steps, and DFT finished it. No distortion of lower symmetry was looked for, except any that an order of spins or orbitals brings, so the crystal may be unstable against one.", "The values with spin–orbit coupling rest on a further run, with no atom moved and the spins started along c. All the others leave it out. In our tests on six compounds, our DFT code and VASP differed by 0.01 eV per atom on average in the coupling's effect on the formation energy.", "The hull is built from a list of measured and predicted phases of these elements, in the same method. Most of those were relaxed by a learned potential and then loosely by DFT, which in a few left the potential's cell as it was.", "In our tests the cohesive energies of 22 transition metals missed by 0.4 eV per atom on average, and a compound carries its elements' errors in proportion.", "The states at the Fermi level are averaged over about 0.1 eV.", "A label such as La1 counts that element's sites, in the structure's order.", "The formation energy is relative to double hcp La, hcp Ru and fcc Pt.", "Our list of phases has no other structure of this formula, so none was compared."], "caution": "Some of these results are doubtful; see the notes after them.", "values": {"formation_energy_eV_per_atom": -0.76, "energy_above_hull_meV_per_atom": 48, "cohesive_energy_eV_per_atom": 5.4, "band_gap_eV": 0.0, "states_at_fermi_level_per_eV_per_atom": 0.86, "unenhanced_sommerfeld_coefficient_mJ_per_K2_per_mol_of_atoms": 2.04, "density_g_per_cm3": 8.06, "volume_Å3_per_atom": 30.86, "magnetic_order": "ferromagnetic", "kind_of_order_is_decided_in_this_method": false, "net_moment_μB_per_formula_unit": 0.59, "formation_energy_with_spin_orbit_eV_per_atom": -0.744, "band_gap_with_spin_orbit_eV": 0.0, "dimensions_of_bonding": 3, "is_polar": false, "nearest_neighbours_Å": {"La–Ru": 2.73, "La–Pt": 2.86}, "neighbours": {"La1": "1 Pt at 2.86 Å, 2 Ru at 2.91 Å and 7 La at 3.82 to 3.97 Å", "La2": "2 Ru at 2.82 Å, 2 Pt at 3.01 and 3.21 Å and 10 La at 3.86 to 4.02 Å", "La3": "4 Pt (2 at 3.03, 1 at 3.09 and 1 at 3.12 Å) and 6 La at 3.70 to 4.02 Å", "La4": "1 Ru at 2.73 Å, 3 Pt (1 at 3.04, 1 at 3.05 and 1 at 3.15 Å) and 8 La at 3.58 to 4.09 Å", "Ru": "6 La (2 at 2.73, 2 at 2.82 and 2 at 2.91 Å) and 1 Ru at 3.29 Å", "Pt1": "6 La (2 at 2.86 and 4 at 3.12 Å) [octahedron, angles 74 to 106°]", "Pt2": "7 La (4 at 3.03, 2 at 3.04 and 1 at 3.21 Å)", "Pt3": "7 La at 3.01 to 3.15 Å"}, "lowest_mixture_of_other_formulas": [{"formula": "La5RuPt2", "space_group": "Pnma", "share_of_atoms": 0.842, "formation_energy_eV_per_atom": -0.788, "structure_is_by_analogy": true}, {"formula": "La7Pt3", "space_group": "P6_3mc", "share_of_atoms": 0.117, "formation_energy_eV_per_atom": -0.844, "structure_is_from": "the Materials Project"}, {"formula": "La4Pt3", "space_group": "R-3c", "share_of_atoms": 0.041, "formation_energy_eV_per_atom": -1.126, "structure_is_from": "Alexandria"}], "energy_above_that_mixture_meV_per_atom": 48}, "structure": {"cell": {"a": 16.718, "b": 7.675, "c": 9.519, "beta": 106.26}, "sites": [["La", "4i", 0.0094, 0, 0.8045], ["La", "4i", 0.4977, 0, 0.2397], ["La", "8j", 0.1545, 0.2456, 0.57], ["La", "8j", 0.1697, 0.2666, 0.0922], ["Ru", "4g", 0, 0.2858, 0], ["Pt", "2c", 0, 0, 0.5], ["Pt", "4i", 0.3026, 0, 0.6408], ["Pt", "4i", 0.3105, 0, 0.1686]], "relaxed_in": "r²SCAN", "before_relaxation": {"source": "a calculated one from the Alexandria database", "space_group": "C2/m", "cell": {"a": 16.811, "b": 7.674, "c": 9.493, "beta": 106.1}, "sites": [["La", "4i", 0.0106, 0, 0.8064], ["La", "4i", 0.4977, 0, 0.2412], ["La", "8j", 0.1531, 0.2449, 0.5681], ["La", "8j", 0.17, 0.2652, 0.0934], ["Ru", "4g", 0, 0.2858, 0], ["Pt", "2c", 0, 0, 0.5], ["Pt", "4i", 0.3013, 0, 0.6399], ["Pt", "4i", 0.3112, 0, 0.1693]]}}, "notes_on_the_results": {"notes": ["The magnetic order is undecided, since a rougher run with opposed spins, which are slight within the atomic spheres, ended near or below parallel spins and wasn't followed up. DFT often gives a metal weak moments that the real one lacks, so this one's may not be real.", "Its states at the Fermi level have no value with spin–orbit coupling, since the ground state and the further runs with it and without it don't all have the same net moment, which may or may not be the coupling's doing."]}, "run_times": {"relaxation_and_ground_state": ["The learned potential PET-MAD, first guess at the structure, which DFT may not use (19 atoms): 15 s on 4 vCPUs (AMD EPYC).", "Our DFT code, r²SCAN single point, 13 runs (19 atoms): from 21 s (72 k-points, light settings) to 4.5 min (192 k-points, spin-polarised) on 16 vCPUs (Intel Xeon), summing to 18 min.", "Our DFT code, r²SCAN relaxation (19 atoms, 72 k-points, spin-polarised, 7 steps): 2.8 min on 16 vCPUs (Intel Xeon).", "Our DFT code, r²SCAN single point with band energies (19 atoms, 192 k-points, bands at 148 k-points, spin-polarised): 7.8 min on 16 vCPUs (Intel Xeon).", "Our DFT code, r²SCAN single point with density of states (19 atoms, 36 k-points, 288-point k-mesh for the density of states, spin-polarised): 85 s on 16 vCPUs (Intel Xeon).", "Our DFT code, r²SCAN+SOC single point with density of states (19 atoms, 36 k-points, 288-point k-mesh for the density of states): 12 min on 16 vCPUs (Intel Xeon).", "Together these used 11 vCPU-hours."]}}